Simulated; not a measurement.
{"material": "amorphous Ti₅₅La₂₁Hf₁₄Si₁₀ oxide", "family": "optical oxide films and glasses", "design": {"base": "Ti", "second": "La", "second_percent": 21, "third": "Hf", "third_percent": 14, "fourth": "Si", "fourth_percent": 10}, "nominal_atomic_percent": {"Hf": 4.84, "La": 7.25, "O": 65.46, "Si": 3.45, "Ti": 19.0}, "method": "One cell of this glass, which learned potentials quenched from the melt and DFT then relaxed. One cell's values scatter about the glass's. Springs kept the hot anions from pairing. So fast a quench leaves more disorder than a real glass has, and the composition may really crystallise or unmix. VASP then calculated the cells in r²SCAN+rVV10 at one k-point, without spin. A cell counts as relaxed if no force is over 0.15 eV/Å. A learned potential proposes how the ions follow a strain or a field, and directions in which it slides are pinned. That can leave one cell's modulus a fifth too high. The moduli are Voigt's averages, an upper bound. Neighbours are counted within 1.32 times the cation's usual distance to its three nearest anions, and their means are over the cations. The mean bond length averages each kind of bond's median. The formation energy is from the elements' crystals and molecules, whose runs had their own cutoff and k-meshes, with no correction. The electrons' responses are plain r²SCAN's. The spectrum is of independent electrons on a finer mesh, with the empty bands raised by HSE06's shift. Tauc's line is fitted where α is 30,000 to 200,000 per cm, and no gap is given where it ends well below the cells' lowest transitions. The index is at 633 nm, from ε∞ in a finite field, with that spectrum's dispersion.", "check_against_measurements": {"summary": "Against measurements on dense films and bulk glasses of oxides and oxynitrides, this method's mean error, and its root-mean-square error in a change, were: density 1% low and 5% (45 cases); Young's modulus 18% low and 21% (29 cases); index 1% high and 3% (34 cases); dielectric constant κ 3% low and 37% (76 cases); Tauc gap 13% low and 23% (31 cases, and 1 with no value). Over amorphous materials of all sorts, they were 1% high and 2% for 50 bond lengths, and 1% high and 13% for 53 coordination numbers. No formation energy or thermal conductivity was compared.", "properties": {"density": {"bar": "met", "least_change_taken_as_resolved": "12%"}, "Young's modulus": {"bar": "missed, with an error in a change of 21% (23% among films), against a bar of 11% and 64% for predicting no change", "least_change_taken_as_resolved": "26%"}, "refractive index": {"bar": "missed, with an error in a change of 4.1% among films, against a bar of 3.5% and 19% for predicting no change", "least_change_taken_as_resolved": "7%"}, "dielectric constant κ": {"bar": "missed, with an error in a change of 37% (45% among films), against a bar of 15% and 90% for predicting no change", "least_change_taken_as_resolved": "57%"}, "Tauc gap": {"bar": "missed, with an error in a change of 23%, against a bar of 9% and 39% for predicting no change", "least_change_taken_as_resolved": "26%"}, "mean bond length": {"bar": "missed, with an error in a change of 2.7% among films, against a bar of 2% and 22% for predicting no change", "least_change_taken_as_resolved": "4%"}, "mean coordination number": {"bar": "missed, with an error in a change of 13% (15% among films), against a bar of 10% and 69% for predicting no change", "least_change_taken_as_resolved": "17%"}}}, "atoms_in_the_cell": {"Hf": 5, "La": 8, "O": 66, "Si": 3, "Ti": 19}, "density_g_per_cm3": 5.115, "youngs_modulus_gpa": 95.808, "mean_coordination": 5.686, "mean_bond_length_angstrom": 2.096, "formation_energy_ev_per_atom": -3.482, "static_dielectric_constant": 20.534, "refractive_index": 2.131, "tauc_gap_ev": 4.516, "bulk_modulus_gpa": 97.451, "shear_modulus_gpa": 35.852, "electronic_dielectric_constant": 4.354, "hse06_gap_between_levels_at_gamma_ev": 4.491, "failures": [], "structure_from_the_learned_potential": {"cubic_cell_side_angstrom": 10.96, "positions_angstrom": {"Hf": [[9.832, 9.093, 3.233], [3.367, 5.44, 1.659], [6.682, 0.566, 5.003], [4.365, 9.206, 5.684], [10.162, 3.044, 1.427]], "La": [[0.82, 0.823, 9.921], [1.342, 3.979, 4.56], [2.754, 4.081, 8.749], [4.891, 10.436, 2.095], [9.346, 8.375, 10.575], [2.389, 8.176, 10.715], [5.45, 1.537, 9.564], [6.514, 3.134, 2.062]], "O": [[8.709, 1.663, 1.892], [0.529, 9.42, 9.512], [2.47, 8.387, 6.016], [1.886, 7.509, 8.306], [2.261, 5.505, 10.739], [7.723, 6.191, 3.923], [6.817, 5.552, 0.563], [10.711, 2.696, 3.348], [3.833, 5.899, 7.267], [9.054, 4.122, 6.487], [7.949, 1.808, 8.549], [2.655, 2.35, 10.41], [2.3, 7.137, 2.11], [8.317, 10.72, 3.439], [9.491, 10.087, 1.276], [0.242, 4.771, 9.293], [9.836, 2.421, 10.395], [4.43, 9.654, 10.164], [6.17, 9.538, 4.772], [3.883, 2.179, 7.822], [2.524, 6.148, 4.75], [6.162, 2.191, 6.275], [10.513, 1.687, 5.69], [6.945, 10.889, 0.973], [10.949, 4.807, 0.998], [7.283, 7.51, 6.463], [2.23, 1.798, 5.635], [0.61, 8.414, 3.786], [8.097, 2.154, 4.646], [8.206, 10.809, 6.25], [2.347, 3.857, 2.355], [6.364, 8.137, 2.621], [10.274, 0.429, 8.072], [1.061, 2.455, 8.078], [10.733, 8.894, 6.556], [4.999, 8.496, 7.575], [8.775, 8.427, 4.786], [0.987, 5.198, 6.818], [6.876, 8.321, 10.766], [4.62, 0.238, 5.813], [10.581, 5.499, 3.952], [3.887, 3.754, 5.252], [9.371, 7.501, 2.024], [6.602, 10.553, 8.787], [6.393, 4.013, 4.262], [0.207, 7.07, 10.704], [4.825, 5.578, 3.017], [5.261, 4.062, 9.227], [6.222, 5.004, 6.466], [6.36, 6.59, 8.907], [8.67, 4.246, 2.136], [4.444, 7.04, 0.572], [2.956, 1.115, 2.641], [1.844, 10.093, 1.066], [8.481, 4.408, 9.064], [5.184, 7.131, 5.211], [3.529, 9.148, 3.775], [9.624, 6.679, 7.667], [7.202, 3.002, 10.657], [1.907, 10.75, 7.608], [0.749, 1.622, 1.194], [5.835, 1.18, 3.339], [4.739, 1.421, 0.808], [10.923, 10.919, 3.505], [8.674, 9.116, 8.365], [4.444, 3.874, 0.923]], "Si": [[8.273, 0.112, 1.795], [8.482, 2.863, 9.643], [0.606, 5.524, 10.676]], "Ti": [[1.386, 0.321, 2.303], [5.771, 6.681, 7.183], [8.51, 0.062, 7.944], [6.149, 7.19, 1.066], [5.808, 9.021, 9.28], [0.904, 1.225, 6.845], [9.247, 5.82, 2.921], [6.966, 7.741, 4.431], [3.227, 2.47, 1.179], [2.245, 7.788, 3.815], [9.03, 8.204, 6.791], [1.085, 9.12, 7.752], [2.307, 6.601, 6.67], [10.143, 4.993, 7.659], [4.992, 5.142, 4.775], [7.339, 3.553, 5.788], [4.037, 2.026, 6.095], [6.672, 4.929, 9.773], [9.737, 1.394, 4.138]]}}, "structure_relaxed_by_dft": {"cubic_cell_side_angstrom": 10.958, "positions_angstrom": {"Hf": [[9.827, 9.086, 3.225], [3.384, 5.453, 1.656], [6.682, 0.552, 5.008], [4.368, 9.191, 5.686], [10.157, 3.04, 1.423]], "La": [[0.824, 0.821, 9.913], [1.34, 3.983, 4.555], [2.751, 4.083, 8.733], [4.872, 10.429, 2.097], [9.36, 8.393, 10.56], [2.391, 8.178, 10.717], [5.422, 1.545, 9.581], [6.503, 3.121, 2.068]], "O": [[8.71, 1.658, 1.899], [0.544, 9.429, 9.511], [2.472, 8.394, 6.034], [1.894, 7.498, 8.315], [2.266, 5.512, 10.743], [7.703, 6.179, 3.922], [6.832, 5.559, 0.568], [10.718, 2.683, 3.345], [3.844, 5.903, 7.255], [9.071, 4.101, 6.488], [7.937, 1.814, 8.533], [2.697, 2.342, 10.389], [2.308, 7.151, 2.106], [8.311, 10.704, 3.433], [9.49, 10.095, 1.26], [0.243, 4.784, 9.285], [9.826, 2.41, 10.399], [4.422, 9.683, 10.178], [6.167, 9.526, 4.767], [3.881, 2.178, 7.809], [2.51, 6.162, 4.752], [6.159, 2.18, 6.273], [10.505, 1.649, 5.69], [6.926, 10.881, 0.976], [10.94, 4.804, 0.992], [7.281, 7.518, 6.465], [2.219, 1.802, 5.635], [0.603, 8.419, 3.806], [8.095, 2.142, 4.649], [8.211, 10.787, 6.245], [2.346, 3.879, 2.347], [6.364, 8.135, 2.613], [10.254, 0.438, 8.084], [1.051, 2.467, 8.073], [10.735, 8.926, 6.573], [5.013, 8.501, 7.586], [8.783, 8.415, 4.78], [1.005, 5.182, 6.813], [6.883, 8.331, 10.742], [4.622, 0.221, 5.826], [10.558, 5.49, 3.953], [3.878, 3.751, 5.256], [9.361, 7.505, 2.019], [6.59, 10.575, 8.784], [6.389, 3.985, 4.273], [0.208, 7.076, 10.705], [4.821, 5.563, 3.034], [5.241, 4.063, 9.234], [6.24, 4.998, 6.466], [6.378, 6.563, 8.909], [8.666, 4.231, 2.141], [4.455, 7.046, 0.567], [2.945, 1.133, 2.664], [1.869, 10.106, 1.071], [8.48, 4.41, 9.065], [5.188, 7.128, 5.216], [3.531, 9.151, 3.786], [9.639, 6.677, 7.621], [7.192, 3.0, 10.653], [1.907, 10.762, 7.622], [0.782, 1.649, 1.18], [5.831, 1.166, 3.352], [4.737, 1.439, 0.834], [10.915, 10.913, 3.488], [8.669, 9.113, 8.361], [4.444, 3.885, 0.919]], "Si": [[8.261, 0.109, 1.791], [8.476, 2.859, 9.636], [0.609, 5.527, 10.673]], "Ti": [[1.383, 0.341, 2.304], [5.778, 6.67, 7.194], [8.496, 0.059, 7.946], [6.167, 7.205, 1.048], [5.8, 9.046, 9.281], [0.901, 1.222, 6.849], [9.224, 5.817, 2.913], [6.956, 7.739, 4.432], [3.215, 2.482, 1.177], [2.242, 7.796, 3.813], [9.025, 8.218, 6.772], [1.105, 9.113, 7.748], [2.306, 6.596, 6.664], [10.156, 4.989, 7.645], [5.006, 5.126, 4.785], [7.345, 3.533, 5.798], [4.029, 2.011, 6.083], [6.668, 4.913, 9.783], [9.731, 1.385, 4.132]]}}, "run_times": ["melt and quench on the learned potential PET-MAD-S 1.6 (with VASP's single points, to correct its pressure), 6 runs (99 to 101 atoms): 4,674 to 10,181 s each on 4 vCPUs (AMD EPYC, Intel Xeon).", "r²SCAN+rVV10 relaxation in VASP, 6 runs (99 to 101 atoms): 490 to 1,591 s each on 16 vCPUs (AMD EPYC, Intel Xeon).", "r²SCAN response to a field in VASP, 4 runs (99 to 101 atoms): 1,592 to 3,522 s each on 16 vCPUs (AMD EPYC, Intel Xeon).", "r²SCAN+rVV10 force constants in VASP, 4 runs (99 to 101 atoms): 937 to 5,832 s each on 16 vCPUs (AMD EPYC, Intel Xeon).", "r²SCAN+rVV10 elastic constants in VASP, 6 runs (99 to 101 atoms): 1,558 to 4,914 s each on 16 vCPUs (AMD EPYC).", "HSE06 levels in VASP, 4 runs (99 to 101 atoms): 293 to 477 s each on 16 vCPUs (AMD EPYC, Intel Xeon).", "r²SCAN optical spectrum in VASP, 4 runs (99 to 101 atoms): 846 to 1,413 s each on 16 vCPUs (AMD EPYC, Intel Xeon)."]}